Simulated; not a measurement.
{"defect": "a dangling bond on N, backed by two Si and one Al", "passivant": "OH", "place": "1.1 Å into the amorphous Si₃N₄ from interface 1, the metal face, (0001), of Al₀.₂₅Ga₀.₇₅N under Si₃N₄", "stack": "Si₃N₄ on the polar faces of Al₀.₂₅Ga₀.₇₅N", "series": ["one dangling bond's passivants (at H154, a dangling bond on N, backed by two Si and one Al) in a stack of Si₃N₄ on the polar faces of Al₀.₂₅Ga₀.₇₅N, by the passivant", "OH on the dangling bonds in a stack of Si₃N₄ on the polar faces of Al₀.₂₅Ga₀.₇₅N"], "model": "The clean cell has 292 atoms and is 11.5 × 11.5 Å in the plane. It repeats 12 Å of Al₀.₂₅Ga₀.₇₅N and 11 Å of amorphous Si₃N₄, with no vacuum. In the plane the Al₀.₂₅Ga₀.₇₅N has r²SCAN's lattice constant of GaN (a = 3.184 Å). About a quarter of each plane's cations are Al, at random, but its band edges are an ordered alloy's. The film is one small network of about 3.0 g/cm³, which stands in for the glass. 10% of its atoms are H, which its band edges and permittivity leave out. Interface 1 has ten Ga–N and three Al–N bonds to the film. Interface 2 has seven N–Si bonds to the film, with three threefold N atoms left unbonded to it. Both faces' bonding was chosen by counting electrons, to fill every bond and to offset the crystal's polarisation. In r²SCAN the highest filled level, which lies mostly on N in the film, is 0.5 eV over the channel's valence edge. The cell has one twofold N atom, five fourfold N atoms and one fivefold Si atom. The cell has the bonds of a model of Si₃N₄ on the polar faces of GaN. That is one of 48 networks that were annealed by switching bonds under a model of springs, with 21 H atoms on chosen sorts of site. The learned potential PET-MAD relaxed the lowest, and r²SCAN chose among eight for a low energy, a clean gap, a small field in the channel and a usual density. The cell was aged until 47 anneals and pushes with PET-MAD proposed nothing that r²SCAN put 0.01 eV lower. r²SCAN then relaxed its atoms and its period. A real interface has many local structures, and this is only one.", "method": "Plane-wave PAW DFT in our DFT code, with waves that fade out about a cutoff of 510 eV and end at 561, the one k-point (¼, ¼, ¼) and 0.01 eV of Gaussian smearing. The meta-GGA r²SCAN and the screened hybrid HSE06 each relaxed all the atoms, at a fixed lattice. The learned potential PET-MAD, which knows no charge, relaxed 12 starts of the bare defect and 48 with the passivant, and proposed their forms. Rough neutral single points, and then the relaxed states' orbitals, suggested which charges could be stable with the Fermi level between about 0.0 and 5.1 eV on HSE06's scale below. No charge past ±4 was tried, nor past ±2 in a cell that differs from the clean one only by an O atom or an added H. r²SCAN relaxed the likeliest forms, and any that were built by rule, with the charge +1, 0 or −1 when bare and 0 with the passivant. In each charge that the passivated one held, it also relaxed any new form among the lowest two that another learned potential found from those forms and 32 or more distortions. For the passivated defect that search had two rounds, whose starts and forms are counted together, repeats included. The second had more and other distortions, and handed up to twice as many forms to r²SCAN. HSE06 relaxed the lowest of them, and further starts. Each charge's lowest state was then solved again with a free spin and a search for lower electronic states. A charge counts only if it stays at the defect, and its periodic images are removed by this study's own solution of Komsa and Pasquarello's model for layered dielectrics. The single points are only of the charges that HSE06 holds. So small a cell can't show a shallow level. A layer's band edges are calculated apart, in the same functional on a k-mesh, and lined up by the potential at its inner atoms. They are the bulk material's, and lack a thin layer's confinement, though a monolayer's are those of the lone sheet. A crystal's have r²SCAN's shift from spin–orbit coupling, which nothing else has, and a glass's lie in the tails of its bands. No energy has vibrations or temperature.", "known_errors": "Against 10 measured activation energies of H₂'s reaction with dangling bonds and of the H's loss, with zero-point terms, HSE06 was 0.35 eV off on average (16% of their size). That missed our marks, but beat predicting no change between like cases. The others' mean misses were: HISS 0.36 eV (17%), r²SCAN 0.39 eV (18%). At the Si and Ge of a channel, its barriers counted from H₂ in the gas were on average 0.33 eV too low (21%), and its energies to free an H atom 0.48 eV too high (18%). Some of the measured barriers count from H₂ dissolved in the oxide, which could move that first error by 0.1 eV (6%) either way. Those are all in Si, SiGe, SiC or SiO₂, and no other material's, passivant's or step's energy was checked. r²SCAN's anharmonic X–H stretches were on average 2.6% from 12 measured ones, some of them on free surfaces. That failed our check, as it did no better between like cases than predicting no change. Against 10 measured levels of dangling bonds at Si and SiC under SiO₂, HSE06 was 0.58 eV off on average (28% of the gap). That failed our check, as it did no better between like cases than predicting no change. On Si its +1/0 levels were on average 0.31 eV too low (28%), and its 0/−1 levels 0.13 eV too high (12%). On SiC those of a C adatom over a second-layer C, which may not be the measured centre, were 2.01 eV too high (62%). On the hollow site, which was tried afterwards, its +1/0 level was 0.43 eV too low (13%), and its 0/−1 level 0.92 eV too high (28%). Against 46 measured levels of main-group defects in bulk crystals, placed in the middle of such stacks' channels, HSE06 gave a value for 43, and was 0.13 eV off on average (7% of the gap). That missed our marks, but beat predicting no change between like cases. Against 24 measured levels of transition metals placed likewise, HSE06 was 0.18 eV off on average (13% of the gap). That passed our check. Against 9 measured levels in insulators, which are less surely assigned, HSE06 gave a value for 7, and was 0.54 eV off on average (8% of the insulator's calculated gap), mostly too low. That missed our marks, but beat predicting no change between like cases. Against 36 measured valence offsets at insulators, HSE06 was 0.73 eV off on average (36% of their size), mostly too low. That missed our marks, but beat predicting no change between like cases. HSE06's isotropic hyperfine couplings were a median of 22% from 9 measured ones. That missed our marks, but beat predicting no change between like cases. This stack's HSE06 barrier for holes from Al₀.₂₅Ga₀.₇₅N into amorphous Si₃N₄, at its (0001) face, is 0.83 eV (19% of the latter layer's calculated gap) under one laboratory's measurement. This stack's HSE06 barrier for electrons from Al₀.₂₅Ga₀.₇₅N into amorphous Si₃N₄, at its (0001) face, is 0.70 eV (94%) over one laboratory's measurement. At the nitride's K centre (a dangling bond on Si with three N behind it), HSE06 had the neutral's spin on that Si, as measured, at 6 of 6 sites, and the measured negative U at 2 of 6 sites (with no value at 1). The mean of its two levels was 1.22 eV too low (27% of the gap). This is no independent check. A 4×4 k-mesh moved r²SCAN's formation energies of seven defects by up to 0.03 eV (about 1%) in a stack on Si that is 12 Å wide, and a Si vacancy's by 0.18 eV (about 5%) in one of 11 Å. The search for forms had one round unless the method says two, and it can miss a lower one, above all in a glass. After one round, a harder search put some charge over 0.1 eV lower in r²SCAN in 18 of 70 random defects, by 0.55 eV on average (19% of those formation energies) and up to 1.3. After two, a third round did so in 8 of 50 others, by 0.47 eV on average (23% of those formation energies) and up to 1.0. A state with fewer than two unpaired electrons had our DFT code's light search for lower electronic states, and its standard one lowered none of 180 such states. In 139 defects, VASP's r²SCAN levels on the same structures differed by 0.02 eV on average (0.8% of the first layer's HSE06 gap). In 73 cases drawn at random, a wider search from another seed found a passivated form over 0.1 eV lower in r²SCAN for 21, by up to 3.44 eV (74% of its binding energy). In 69 cases, VASP's r²SCAN binding energy on the same structures differed by 0.03 eV on average (0.5%).", "notes": ["The stack was built round an H atom at this site, so a larger passivant may have less room than one that was there as the insulator grew.", "In each charge the search preferred forms in which the passivant stays as a cap on that atom. One with other bonds can be lower.", "In HSE06 the valence band of amorphous Si₃N₄ reaches into the gap of Al₀.₂₅Ga₀.₇₅N, to 0.69 eV, so a level or a Fermi level under that lies in that band.", "Bare: A level within about 1 eV of an edge of amorphous Si₃N₄ may be that of a carrier which the glass traps by itself, beside the defect.", "With the passivant: In r²SCAN charge 0 lies 0.80 eV lower, by its relaxation alone, once the defect has moved to a site nearby, which isn't counted here.", "With the passivant: No other charge was run, as no form had an orbital at the defect that could take one in that range. This cell can't show a shallow level."], "conventions": "Edges, levels and orbitals count from each functional's own valence edge of Al₀.₂₅Ga₀.₇₅N, where that layer comes nearest to the bare defect. A built-in field makes that edge vary with depth, which moves any energy that changes the charge. A binding energy is what it takes to remove the passivant, and a reaction energy is negative where passivation gives energy off. An energy at an edge or at mid-gap has the Fermi level there in Al₀.₂₅Ga₀.₇₅N, and each defect in its lowest held charge. Atoms keep their numbers in the clean stack, added ones follow those, and z runs across the layers. Each near atom is at its periodic image nearest the defect, so a bond may cross the cell's edge. An IAO charge is an atom's charge in our DFT code's intrinsic atomic orbitals.", "band_edges_eV": {"HSE06": {"Al₀.₂₅Ga₀.₇₅N": {"valence": 0.0, "conduction": 3.72}, "amorphous Si₃N₄": {"valence": 0.69, "conduction": 5.13}}, "HISS": {"Al₀.₂₅Ga₀.₇₅N": {"valence": 0.0, "conduction": 4.6}, "amorphous Si₃N₄": {"valence": 0.62, "conduction": 5.89}}, "TASK": {"Al₀.₂₅Ga₀.₇₅N": {"valence": 0.0, "conduction": 3.68}, "amorphous Si₃N₄": {"valence": 0.77, "conduction": 5.28}}, "r²SCAN": {"Al₀.₂₅Ga₀.₇₅N": {"valence": 0.0, "conduction": 2.9}, "amorphous Si₃N₄": {"valence": 0.75, "conduction": 4.3}}, "G₀W₀ from HSE06, in the bulk crystal, on HSE06's scale, with no like correction to the defect's levels": {"known_error": "G₀W₀'s edges aren't shown to be better than the hybrids'. It has no vertex terms or vibrations, its gap of Si is 1.41 eV, or 26% over the 1.12 measured at room temperature, and a start from r²SCAN made seven crystals' gaps 6 to 15% narrower.", "Al₀.₂₅Ga₀.₇₅N": {"valence": -0.83, "conduction": 3.66}}}, "binding_energy_eV": {"against a free OH radical": {"at mid-gap": {"HSE06": 1.13, "HISS": 1.11, "r²SCAN": 1.06}, "at the conduction edge": {"HSE06": -0.73, "HISS": -1.19, "r²SCAN": -0.39}}}, "reaction_energy_at_mid-gap_eV": {"exchanging atoms with O₂ molecules and H₂ molecules": {"HSE06": -0.74, "HISS": -0.88, "r²SCAN": -0.61}, "from H₂O, giving off 1/2 H₂": {"HSE06": 1.87, "HISS": 1.88, "r²SCAN": 1.88}}, "effect on the gap of Al₀.₂₅Ga₀.₇₅N": {"bare, it has a deep level in the gap; with the passivant, it is neutral across the gap": ["HSE06", "HISS", "r²SCAN"]}, "lowest_held_charges_as_the_Fermi_level_rises_through_that_gap": {"passivated": {"HSE06": ["0"], "HISS": ["0"], "r²SCAN": ["0"]}}, "charge_transition_levels_eV": {"passivated": "No deep level was found."}, "agreement_of_the_functionals": {"spread_of_the_binding_energy_at_mid-gap": "0.07 eV, or 6% of HSE06's binding energy", "all_give_the_reaction_with_the_elements_one_sign": true, "all_give_one_effect_on_the_gap": true}, "bare_at_mid-gap_in_HSE06": [{"charge": "−1", "net_spin_moment_mu_B": 0, "atoms": [{"atom": "N153", "bonds_angstrom": {"Si218": 1.739, "Si200": 1.751, "Al144": 1.9}, "bond_angles_degrees": [115.1, 120.0, 121.9], "iao_charge": -1.1, "iao_charge_in_the_clean_stack": -0.93}], "largest_move_of_a_host_atom_angstrom": {"within 5 Å": 0.19, "beyond": 0.04}, "included_correction_for_periodic_images_eV": 0.12}], "passivated_in_HSE06": [{"charge": "0", "net_spin_moment_mu_B": 0, "atoms": [{"atom": "O293", "bonds_angstrom": {"H294": 1.018, "N153": 1.447}, "bond_angles_degrees": [108.7], "iao_charge": -0.51}, {"atom": "H294", "bonds_angstrom": {"O293": 1.018}, "iao_charge": 0.35}, {"atom": "N153", "bonds_angstrom": {"O293": 1.447, "Si200": 1.862, "Si218": 1.881, "Al144": 2.055}, "bond_angles_degrees": [88.7, 103.9, 107.7, 112.8, 117.8, 120.1], "iao_charge": -0.58, "iao_charge_in_the_clean_stack": -0.93}], "new_bonds_angstrom": {"N153–O293": 1.45, "O293–H294": 1.02}, "largest_move_of_a_host_atom_angstrom": {"within 5 Å": 0.14, "beyond": 0.06}, "included_correction_for_periodic_images_eV": 0.0, "near_atoms_angstrom": {"O293": [-0.14, 0.16, 0.44], "H294": [0.4, 0.86, -0.06], "N153": [-0.26, -1.02, -0.38], "Si200": [1.2, -2.06, 0.12], "Si218": [-1.95, -1.34, 0.39], "Al144": [-0.38, -0.41, -2.34], "N272": [1.43, 1.93, -0.47], "N240": [-2.8, 0.11, -0.13], "N241": [0.0, 2.38, 1.87], "N284": [1.4, -1.98, 1.82], "N269": [-1.49, -1.63, 2.09], "N238": [2.68, -1.38, -0.48], "N289": [2.36, 0.56, 1.89], "H160": [-1.08, 2.91, -0.64], "N132": [-0.01, 1.38, -2.9], "Si215": [2.73, 1.58, 0.6], "Si217": [1.0, 1.23, 2.85], "Si201": [0.97, 3.25, 0.6], "N131": [0.92, -1.58, -3.01], "Ga139": [1.75, 1.99, -2.33], "N290": [0.74, -3.56, -0.48]}}], "hydrogen's_vibrations_in_r²SCAN": {"charge": "0", "stretches_with_only_that_bond's_atoms_moving_per_cm": [{"bond": "O293–H294", "length_angstrom": 1.03, "with_H": {"harmonic": 2454}, "with_D": {"harmonic": 1787, "anharmonic_fundamental": 1427}}]}, "run_times": ["r²SCAN relaxation in our DFT code, 6 runs (291 to 292 atoms): 58 to 406 s each on 16 vCPUs (AMD EPYC).", "search of the defect's forms with the learned potential PET-MAD, 3 runs (291 to 293 atoms): 308 to 402 s each on 16 vCPUs (AMD EPYC).", "r²SCAN single point with a search for lower states in our DFT code, 3 runs (291 to 292 atoms): 137 to 279 s each on 16 vCPUs (AMD EPYC, Intel Xeon).", "r²SCAN rough single points on the proposed forms in our DFT code, 2 runs (291 to 293 atoms): 70 to 202 s each on 16 vCPUs (AMD EPYC, Intel Xeon Platinum 8488C).", "HSE06 relaxation in our DFT code (292 atoms): 342 s on 16 vCPUs (AMD EPYC).", "HSE06 single point with a search for lower states in our DFT code, 4 runs (291 to 292 atoms): 36 to 133 s each on one H200.", "HSE06 relaxation in our DFT code, 2 runs (291 atoms): 21 to 31 s each on one H200.", "HSE06 relaxation in our DFT code, 2 runs (291 to 293 atoms): 18 to 35 s each on one H100.", "HISS single point with a search for lower states in our DFT code, 2 runs (291 to 293 atoms): 52 to 59 s each on one H100.", "HISS single point with a search for lower states in our DFT code, 2 runs (291 to 292 atoms): 59 to 62 s each on one H200.", "TASK single point with a search for lower states in our DFT code, 3 runs (291 to 292 atoms): 134 to 299 s each on 16 vCPUs (AMD EPYC).", "r²SCAN relaxation in our DFT code, 3 runs (293 atoms): 12 to 16 s each on one H100.", "relaxations with a learned potential, and not DFT, 2 runs (293 atoms): 11 to 15 s each on one shared H100.", "r²SCAN single point with a search for lower states in our DFT code (293 atoms): 20 s on one H100.", "HSE06 single point with a search for lower states in our DFT code (293 atoms): 37 s on one H100.", "r²SCAN displacements of hydrogen in our DFT code (293 atoms): 547 s on 16 vCPUs (AMD EPYC 9755)."]}